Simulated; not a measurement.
{"title": "The binding of Cu–N pairs in Ir", "host": {"structure": "face-centred cubic", "space_group": "Fm-3m (225)", "sites_in_the_supercell": 108, "its_shortest_side_Å": 11.6}, "method": "Plane-wave PAW DFT in VASP 6.6.1, at 0 K and with no zero-point energy, in one periodic supercell of the ideal crystal. The learned potential PET-MAD proposed starts, and r²SCAN relaxed them. PBEsol and RPBE are single points on those structures, scaled to each one's own volume, and might themselves prefer others. All three share r²SCAN's corrections for a denser k-mesh and for elastic images. Relaxations were at a fixed lattice, at 420 eV on a 2×2×2 shifted mesh. The pairs' began shaken, and any symmetry that they nearly ended with was then made exact. The guests' values are from final single points at 500 eV, on a 4×4×4 shifted mesh, with Gaussian smearing of 0.2 eV extrapolated to none. The denser mesh is 6×6×6 shifted, with r²SCAN's density held, so VASP warns of its stress and forces, which aren't used. The potential relaxed 35 placings of the pair, and r²SCAN 3 of those: the nearest few, and the potential's lowest. So a lower form, or a bound one further apart, can have been missed. Sites are compared without the correction for images, with a replaced atom going to the bulk. No run with a guest had spin.", "definitions": "A binding energy is the total energy of the two lone guests' cells, less that of the pair's cell and the perfect one, so it's positive where they attract. It's corrected for each cell's elastic energy with its periodic images, by point dipoles in an anisotropic continuum, from r²SCAN's stresses and stiffness in all three methods. Each guest is on the site that r²SCAN found lowest for it alone, of those listed as tried, and may shift in a pair. Only the lowest place of each sort is given, and another, such as a second kind of void, can lie within 0.03 eV. The host lacks only the atoms that the guests replace. No further vacancy, antisite or third guest takes part, and nothing precipitates, though any of those may lie far lower. Spins are collinear, with no spin–orbit coupling. A relaxation volume is that by which the free crystal would swell, and a moment is that in the atom's own sphere. A guest's neighbours are the host's atoms up to 0.35 Å beyond its nearest. A lone guest's offset of under 0.1 Å from its site may only be left from a shaken start.", "lab_check": "Pairs of a substitutional and an interstitial guest missed our mark against measurements. For O with Ti, V and Ta in Nb, r²SCAN binds too weakly by 0.19, 0.14 and 0.24 eV (27, 25 and 80%), so its mean error is 37% of their mean binding, where the mark was 30%. The signs and the order are right. Those measurements (Lauf and Altstetter, Acta Metall. 27, 1979) rest on a model of trapping in alloys of a few per cent. No other host, and no interstitial but O, was checked.", "known_errors": "The cell's size is probably the largest error. Going from 108 to 256 atoms moved r²SCAN's binding energy of the closest pair by 0.004 eV (2%) for Al–Al in Cu and 0.005 (10%) for Cu–Cu in Al, but by 0.08 (48%) for Ti–O in Al, whose greatest fell by 0.06 (60%). So one of under about 0.1 eV may be the cell's, even where the methods agree. Relaxing at the coarser settings can leave 0.02 eV, which is 20% of a weak binding of 0.1 eV. In five cases, denser meshes moved r²SCAN's by up to 0.024 eV (at most 14% of a case's largest), and the other two methods', with the shared correction, by up to 0.04 (at most 42%). In two, a higher cutoff with harder datasets moved them by up to 0.008 eV (5%). Those tests moved a lone guest's relaxation volume by up to 1.3 Å³ (20%). A harder search with the same potential, from another seed, found no lower pair in 6 of 6 cases. All these tests were in Al or Cu, but for one of the self-consistent mesh in Mo. Halving the smearing moves a binding energy by 0.005 eV on average (5% of a weak one), and by up to 0.025. No second code has repeated these values.", "host's_volume_per_atom_Å³": {"r²SCAN": 14.3, "PBEsol": 14.09, "RPBE": 14.69}, "lone_guests_in_r²SCAN": {"Cu": {"site": "in place of Ir", "neighbours_Å": "12 Ir at 2.72", "off_its_site_Å": 0.0, "Bader_charge": 0.4, "relaxation_volume_Å³": -2.0, "principal_elastic_dipoles_eV": [-4.8, -4.8, -4.8]}, "N": {"site": "between the sites", "other_sites_tried_eV_above_it": {"off-centre in a vacancy of Ir": 0.85}, "neighbours_Å": "4 Ir at 1.91", "Bader_charge": -0.85, "relaxation_volume_Å³": 10.7, "principal_elastic_dipoles_eV": [25.2, 25.2, 25.2]}}, "pairs": [{"distance_Å": 1.83, "binding_energy_eV": {"r²SCAN": 0.257, "PBEsol": 0.281, "RPBE": 0.179}, "of_which_the_corrections_eV": {"for_images": -0.022, "to_the_densest_mesh": 0.023}, "r²SCAN": {"shared_neighbours": 0, "change_in_relaxation_volume_Å³": -1.3, "host's_largest_move_Å": 0.21, "Cu": {"neighbours_Å": "3 Ir at 2.56, 6 Ir at 2.75", "off_its_site_Å": 0.24, "Bader_charge": 0.52}, "N": {"neighbours_Å": "3 Ir at 1.90", "Bader_charge": -0.86}}}, {"distance_Å": 3.2, "binding_energy_eV": {"r²SCAN": 0.09, "PBEsol": 0.087, "RPBE": 0.091}, "of_which_the_corrections_eV": {"for_images": -0.014, "to_the_densest_mesh": 0.014}, "r²SCAN": {"shared_neighbours": 2, "change_in_relaxation_volume_Å³": 0.1, "host's_largest_move_Å": 0.24, "Cu": {"neighbours_Å": "3 Ir at 2.71, 4 Ir at 2.72, 3 Ir at 2.74, 2 Ir at 2.75", "off_its_site_Å": 0.01, "Bader_charge": 0.38}, "N": {"neighbours_Å": "4 Ir at 1.91", "Bader_charge": -0.85}}}, {"distance_Å": 4.25, "binding_energy_eV": {"r²SCAN": 0.074, "PBEsol": 0.078, "RPBE": 0.049}, "of_which_the_corrections_eV": {"for_images": -0.018, "to_the_densest_mesh": 0.003}, "r²SCAN": {"shared_neighbours": 1, "change_in_relaxation_volume_Å³": -0.3, "host's_largest_move_Å": 0.31, "Cu": {"neighbours_Å": "1 Ir at 2.54, 1 Ir at 2.62, 2 Ir at 2.68, 2 Ir at 2.69, 2 Ir at 2.72, 2 Ir at 2.77, 2 Ir at 2.80", "off_its_site_Å": 0.1, "Bader_charge": 0.39}, "N": {"neighbours_Å": "3 Ir at 1.91, 1 Ir at 1.92", "Bader_charge": -0.84}}}], "greatest_binding_energy_of_these_eV": {"r²SCAN": 0.257, "PBEsol": 0.281, "RPBE": 0.179}, "the_methods'_agreement": {"the_closest_form": "attracts in r²SCAN, PBEsol and RPBE", "each_method's_lowest_form": "attracts in r²SCAN, PBEsol and RPBE", "methods_that_prefer_another_form_than_r²SCAN's_by_over_0.02_eV": "none"}, "pairing_constant": {"about": "The number of pairs over the product of the lone guests' numbers, all three counted per host atom, in a dilute solution at equilibrium. It's summed over the listed forms that bind, each by its number of orientations, and has no vibrational or magnetic entropy, so it's good only to an order of magnitude at best. It's less sure where a lone guest rattles on its site, as F does in Cu, whose 24 orientations could as well count as one. The guests may not move fast enough to reach it.", "log10_at_100_°C": {"r²SCAN": 4.1, "PBEsol": 4.4, "RPBE": 3.1}, "log10_at_400_°C": {"r²SCAN": 2.6, "PBEsol": 2.8, "RPBE": 2.2}}, "atoms_near_r²SCAN's_lowest_pair_Å": "Cu 0.00 0.00 0.00; N 1.05 1.05 1.05; Ir 0.00 2.18 2.18; Ir 2.18 2.18 0.00; Ir 2.18 0.00 2.18; Ir -1.81 -1.81 0.14; Ir -1.81 0.14 -1.81; Ir 0.14 -1.81 -1.81; Ir -1.80 2.07 0.13; Ir -1.80 0.13 2.07; Ir 0.13 -1.80 2.07; Ir 0.13 2.07 -1.80; Ir 2.07 -1.80 0.13; Ir 2.07 0.13 -1.80; Ir 0.13 3.99 0.13; Ir 0.13 0.13 3.99; Ir 3.99 0.13 0.13; Ir 4.00 2.07 2.07; Ir 2.07 4.00 2.07; Ir 2.07 2.07 4.00", "run_times": ["a reference's energy against its size, by r²SCAN in VASP (1 atoms): 72 s on 32 vCPUs (AMD EPYC).", "a reference's energy against its size, by PBEsol in VASP (1 atoms): 39 s on 32 vCPUs (AMD EPYC).", "a reference's energy against its size, by RPBE in VASP (1 atoms): 39 s on 32 vCPUs (AMD EPYC).", "a relaxation by r²SCAN at the quick settings, in VASP, 10 runs (108 to 109 atoms): 676 to 7,317 s each on 32 vCPUs (AMD EPYC, Intel Xeon).", "the strained host, for its stiffness, by r²SCAN in VASP, 6 runs (1 atoms): 313 to 358 s each on 32 vCPUs (AMD EPYC, Intel Xeon).", "tests of the perfect cell for a distortion and a moment, by r²SCAN in VASP (108 atoms): 4,508 s on 32 vCPUs (AMD EPYC).", "a single point by r²SCAN at the final settings, and on a denser mesh with its density held, in VASP, 7 runs (108 to 109 atoms): 1,880 to 18,382 s each on 32 vCPUs (AMD EPYC, Intel Xeon).", "a search with the learned potential PET-MAD, 6 runs: 50 to 229 s each on 8 vCPUs (AMD EPYC).", "a single point by PBEsol at the final settings, in VASP, 6 runs (108 to 109 atoms): 328 to 2,953 s each on 32 vCPUs (AMD EPYC, Intel Xeon).", "a single point by RPBE at the final settings, in VASP, 6 runs (108 to 109 atoms): 547 to 5,505 s each on 32 vCPUs (AMD EPYC, Intel Xeon)."]}